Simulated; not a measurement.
{"formula": "Ba2ZrGeO6", "space_group": "Fm-3m", "property": "elastic stiffness", "method": {"name": "r²SCAN, from the stresses under strains of about 1% with the atoms relaxed, at 0 K", "program": "dft", "known_error": "In our tests of r²SCAN on semiconductors and insulators without moments, the bulk modulus was typically 6% from the measured one (167 crystals), and the shear modulus 4%, mostly too high (57)."}, "notes": ["The constants are the independent ones, in Voigt's notation.", "The first three moduli are a polycrystal's, as Hill's means of Reuss's and Voigt's bounds, and they give the sound speeds and the Debye temperature. The hydrostatic bulk modulus is a single crystal's, in the limit of zero pressure. The minimum conductivity is Cahill's estimate of what vibrations alone would carry in the same solid fully disordered, at high temperature, and isn't the crystal's.", "An elastically stable crystal can still have unstable vibrations.", "The remaining notes are on the crystal's structure and ground state.", "The gap in r²SCAN is typically 20 to 30% too narrow, by our tests."], "structure": {"cell": {"a": 8.088}, "sites": [["Ba", "8c", 0.25, 0.25, 0.25], ["Zr", "4a", 0, 0, 0], ["Ge", "4b", 0.5, 0.5, 0.5], ["O", "24e", 0.2607, 0, 0]], "relaxed_in": "r²SCAN", "starting_structure": "a calculated one from the Alexandria database"}, "values": {"bulk_modulus_GPa": 175, "shear_modulus_GPa": 107, "young_modulus_GPa": 266, "poisson_ratio": 0.25, "elastically_stable": true, "elastic_constants_GPa": {"C11": 295, "C12": 115, "C44": 120}, "density_g_per_cm3": 6.71, "hydrostatic_bulk_modulus_GPa": 175, "bulk_modulus_bounds_GPa": [175, 175], "shear_modulus_bounds_GPa": [106, 108], "universal_anisotropy_index": 0.1, "bulk_over_shear_modulus": 1.64, "young_moduli_along_x_y_z_GPa": [231, 231, 231], "linear_compressibilities_along_x_y_z_per_TPa": [1.91, 1.91, 1.91], "longitudinal_sound_speed_km_per_s": 6.88, "transverse_sound_speed_km_per_s": 3.99, "mean_sound_speed_km_per_s": 4.43, "debye_temperature_K": 557, "minimum_lattice_thermal_conductivity_W_per_m_K": 1.5}, "ground_state": {"method": "r²SCAN", "program": "dft", "energy_above_hull_meV_per_atom": 32, "magnetic_order": "none"}, "run_times": {"this_property": ["r²SCAN relaxation in a fixed cell for the elastic constants, 2 runs (10 atoms, 5×5×5 k-mesh, 3 steps): 13 to 14 s each on 4 vCPUs (AMD EPYC)."]}}